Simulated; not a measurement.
{"formula": "Ba2CaWO6", "space_group": "C2/m", "property": "large polarons", "method": {"name": "r²SCAN, by Fröhlich's model and Feynman's solution of it, from the band masses, the Born charges and the vibrations at Γ", "program": "dft", "known_error": "In our tests on six simple semiconductors and halides, the electrons' coupling lay within 20% of the value that follows from measurements in five (listed by Devreese, arXiv:cond-mat/0004497) and was half of it in CuCl (whose measured phonon we took from memory), and holes, edges of d or f bands and compounds of Pb, Bi or Po weren't tested."}, "notes": ["Spin–orbit coupling is left out. Where an edge is made of the levels of W, other than s levels, it can change that carrier's mass severalfold, and the other values change with the mass.", "Masses are in electron masses, at the polar phonons' energy from each band edge, and α is the Fröhlich coupling. The model leaves out short-range forces, which can trap a carrier whatever its α.", "Here k is in the reciprocal vectors of the cell that is given.", "The remaining notes are on the crystal's structure and ground state.", "In a wide-gap oxide of Ti, V, Nb, Ta, Mo or W, the gap in r²SCAN is typically 0 to 15% below the measured edge of absorption, by our tests."], "caution": "Some of these results are doubtful; see the notes after them.", "structure": {"cell": {"a": 10.282, "b": 5.933, "c": 5.962, "beta": 125.35}, "sites": [["Ba", "4i", 0.2498, 0, 0.7487], ["Ca", "2a", 0, 0, 0], ["W", "2d", 0, 0.5, 0.5], ["O", "4i", 0.272, 0, 0.2342], ["O", "8j", 0.0195, 0.2708, 0.2922]], "relaxed_in": "r²SCAN", "starting_structure": "a calculated one from the Materials Project"}, "values": {"electron_frohlich_coupling": null, "electron_polaron_binding_meV": null, "electron_polaron_mass_m_e": null, "hole_frohlich_coupling": null, "hole_polaron_binding_meV": null, "hole_polaron_mass_m_e": null, "mean_longitudinal_polar_phonon_meV": 60}, "ground_state": {"method": "r²SCAN", "program": "dft", "energy_above_hull_meV_per_atom": 0, "magnetic_order": "none"}, "notes_on_the_results": {"notes": ["ε∞ is 4.17 and ε₀ is 26.1, and 1/ε∞ − 1/ε₀, as a mean over directions, is 0.201. The longitudinal polar modes that screen most lie between 17 and 89 meV. One mean stands for them only roughly.", "Electrons, at the zone-boundary point k = (1, 0, 0): the conductivity mass is 0.87, and α uses ⟨√m⟩² = 0.97. Summed over the polar modes, α is 3.08, and with a mean phonon of 60 meV the length √(ħ/2mω) is 8.1 Å. The polaron is bound by 194 meV, and its mass is 1.9. With the band's anisotropy, the coupling is taken to add to the polaron's mass as α = 3.48 would in a round band. By direction and band, the masses run from about 0.64 to 2.8 or more, so one mass stands for them only roughly. None of these numbers for the electrons counts as a value, since in r²SCAN another valley at the zone-boundary point k = (0.5, 0.5, −0.5), or a flat stretch of the band, lies within 0.05 eV of their edge, and the model leaves that out.", "Holes, at the zone-boundary point k = (0.5, 0.5, −0.5): the conductivity mass is 3.3, and α uses ⟨√m⟩² = 4.0. Summed over the polar modes, α is 6.26, and with a mean phonon of 60 meV the length √(ħ/2mω) is 4.0 Å. The polaron is bound by 426 meV, and its mass is 82. With the band's anisotropy, the coupling is taken to add to the polaron's mass as α = 7.69 would in a round band. By direction and band, the masses run from about 2.2 to 22 or more, so one mass stands for them only roughly. The polaron's binding and mass are unsure, since so strongly coupled a carrier may well trap itself and hop, which a large polaron's model doesn't describe. None of these numbers for the holes counts as a value, since in r²SCAN another valley at a point near k = (0.48, 0, −0.01), or a flat stretch of the band, lies within 0.05 eV of their edge, and the model leaves that out.", "The lowest vibration at Γ, at 24 cm⁻¹, is too near zero to tell whether the crystal would distort."]}, "run_times": {"this_property": ["r²SCAN DFPT Γ-point phonons, permittivity and Born charges with their ground state (10 atoms, 4×4×4 k-mesh, further k-points of its own for the field's response): 20 s on 16 vCPUs (AMD EPYC).", "r²SCAN single point with band energies, 6 runs (10 atoms, 4×4×4 k-mesh): from 5 s (bands at 11 k-points) to 12 s (bands at 105 k-points) on 4 vCPUs (AMD EPYC), summing to 43 s.", "r²SCAN single point with band energies (10 atoms, 4×4×4 k-mesh, bands at 189 k-points): 16 s on 16 vCPUs (AMD EPYC).", "Together these used 12 vCPU-minutes."]}}